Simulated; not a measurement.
{"formula": "Sr2MgAg2", "space_group": "P4/mbm", "property": "orbital make-up of the electronic states", "method": {"name": "r²SCAN, with Löwdin's projections of the states", "program": "our DFT code", "known_error": "In our tests on 61 crystals, our DFT code and VASP agreed within 0.05 eV on a centre and 1 point on a share nine times in ten, but another choice of orbitals often changes a share by 10 to 60% of itself, and typically moves a centre by 0.1 eV, or by 0.3 for an early metal's d and 0.7 for a metal's p."}, "notes": ["Our DFT code projects the states on free atoms' orbitals, made orthogonal by Löwdin's method, and our own script averages over energy, so counts and shares are approximate.", "A shell's centre is the mean energy of the middle 80% of its filled states, over all its element's atoms, and its marks are the means around their 10% and 90% points. Its count includes its share of the bonds, so a formally empty shell has one too.", "Energies are from the Fermi level, and states are counted down to −12 eV. A shell may have gaps between its marks, so its centre is a mean and needn't be a level. Weight in a distant band can pull a mark far out, and the centre too.", "Densities of states are of both spins, and are converged to about 5%, except beside narrow peaks and in dips. Those at the Fermi level are averaged over about 0.1 eV, so beside a steep edge they take in its tail.", "The empty d shell of Sr is projected on for the shares, and not for the counts.", "The d shell of Sr is wide enough to take in part of the neighbours' states, so its weight at the Fermi level can be too high."], "caution": "Some of these results are doubtful; see the notes after them.", "structure": {"cell": {"a": 8.141, "c": 4.491}, "sites": [["Sr", "4g", 0.1757, 0.6757, 0], ["Mg", "2b", 0, 0, 0.5], ["Ag", "4h", 0.376, 0.876, 0.5]], "relaxed_in": "r²SCAN", "starting_structure": "a calculated one from the Alexandria database"}, "values": {"filled_shells": {"Ag 4d": {"electrons_per_atom": 9.9, "centre_eV": -5.12, "lower_mark_eV": -5.6, "upper_mark_eV": -4.7}}, "states_at_the_fermi_level_per_eV_per_atom": 0.63, "mean_states_per_eV_per_atom_in_ranges_from_the_fermi_level": {"−1.5 to 0 eV": 0.39, "−0.3 to 0 eV": 0.44, "0 to 0.3 eV": 0.72, "0 to 1.5 eV": 0.73}, "shares_at_the_fermi_level_percent": {"Sr 4d": 51, "Ag 4d": 2, "the rest": 47}, "states_at_the_fermi_level_per_eV_per_atom_of_its_element": {"Sr 4d": 0.8, "Ag 4d": 0.029}}, "ground_state": {"method": "r²SCAN", "program": "our DFT code", "energy_above_hull_meV_per_atom": 30, "magnetic_order": "none"}, "notes_on_the_results": {"notes": ["Within 1.5 eV of the Fermi level the density of states, per eV and atom and averaged over about 0.1 eV, is highest (1.06) at +0.65 eV. Within 1.5 eV of the Fermi level it is lowest (0.32) at −1.25 eV.", "The rest of the states lies in shells that aren't named, such as most elements' outer s, or in no orbital, as between the atoms. At the Fermi level it is so large that the named shells are a poor description. Most metals' empty p shells aren't projected on, so their neighbours' counts and shares take in part of that weight.", "The remaining notes are on the crystal's structure and ground state.", "Another structure of this formula, one from Alexandria in space group C2/m, lies 15 meV per atom below the crystal."]}, "run_times": {"this_property": ["Our DFT code, r²SCAN single point with density of states, 2 runs (10 atoms, 200 k-points, 960-point k-mesh for the density of states): 14 to 28 s each on 16 vCPUs.", "Of these, the runs added for the analysis of the shells (methods run: r²SCAN) used 3.7 vCPU-minutes.", "Of these, the runs added for the analysis of the Fermi level (methods run: r²SCAN) used 7.5 vCPU-minutes.", "A calculation may also rest on runs that weren't added for it."]}}